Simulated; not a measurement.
{"material": "C2/m Nb₆C₅(021) on P6₃/mmc Ti(10-11)", "family": "joints between two conductors", "design": {"substrate": "Ti", "film": "Nb6C5", "fit": 1}, "method": "One abrupt interface between two stoichiometric slabs in vacuum, at 0 K, with the film strained to the substrate. Indices are on the axes of each space group's standard setting. Each crystal was relaxed beforehand in r²SCAN+rVV10 in VASP. The learned potential PET-MAD ranked its faces and endings, and with D3 chose the arrangement, and but for magnetic metals and some other magnets set the film's thinning and inner displacements and each slab's far face, which DFT holds as they are. r²SCAN+rVV10 in our DFT code (PAW, 480 eV, dipole correction) relaxed up to 6 Å on each side of the interface, and the same atoms of each slab alone, for up to three pairs of endings. The values are those of the pair with the highest work of separation less the cost of its two cuts, which is the potential's less what the bare slabs gain in DFT.", "check_against_measurements": {"summary": "The works were compared with published values for 30 pairs. The 6 pairs of solid elements, whose values rest on estimated surface energies, were 0.27 J/m² off (root mean square), but the 24 of a metal on a carbide, nitride or boride, mostly measured as liquid drops and then raised by 28% (the median by which the solid metals' calculated surface energies exceed their liquids' measured surface tensions), were 1.3 J/m² too high on average, and their differences hardly beat predicting none (1.15 against 1.26 J/m²). The work functions of 41 faces, nearly all of elements, were 0.31 eV off, and 0.11 eV too low on average. Works between other compounds, and the distance, are unchecked. About a fifth of the library was added after this comparison: most of its magnets, ordered alloys and semimetals, every crystal of over 24 atoms, and those with Pr, Nd or a noble gas.", "properties": {"work of separation": {"bar": "missed, with an error in a change of 1.18 J/m², against a bar of 0.45 and 1.44 for predicting no change", "least_change_taken_as_resolved": "1.45 J/m²"}, "contact potential": {"bar": "missed, with an error in a change of 0.41 eV, against a bar of 0.30 and 0.82 for predicting no change", "least_change_taken_as_resolved": "0.45 eV"}}}, "warnings": ["Nothing tests how far the two crystals would react in time, or whether this interface could be grown. Other faces, endings or oxygen contents can give very different values."], "caution": "Some of these results are doubtful; see the notes after them.", "substrate": {"formula": "Ti", "space_group": "P6_3/mmc", "lattice_lengths_A": [2.93, 2.93, 4.638], "face": "(10-11)", "cells_in_the_ending": 1, "outer_planes_before_relaxing": "Ti, Ti at 0.4 Å, Ti at 2.2 Å, Ti at 2.6 Å", "bare_work_function_eV": 4.04}, "film": {"formula": "Nb6C5", "space_group": "C2/m", "lattice_lengths_A": [5.478, 9.474, 5.469], "face": "(021)", "cells_in_the_ending": 1, "outer_planes_before_relaxing": "NbC, NbC at 1.0 Å, NbC at 1.6 Å, Nb at 2.0 Å", "on_the_relaxed_bare_face": "each element's outermost atom lies at a depth of 0.0 Å for C and 0.3 Å for Nb", "note": "The lattice lengths are the unstrained crystal's, and the bare levels the strained film's.", "bare_work_function_eV": 3.95}, "fit": "2 cells of Nb₆C₅(021) on 5 of Ti(10-11), with [100] along [2-1-1-3], in 77.4 Å² and 148 atoms; the film is strained by +1.4% and −0.4% in the plane and −0.1% along its normal", "values": {"work_of_separation_J_per_m2": 5.0, "shortest_distance_across_A": 2.03, "contact_potential_eV": -0.09}, "standard_errors": {"work_of_separation_J_per_m2": 0.14, "contact_potential_eV": 0.26, "shortest_distance_across_A": 0.02}, "definitions": {"work_of_separation_J_per_m2": "The energy to part the interface into two relaxed slabs, with the film still strained.", "shortest_distance_across_A": "The shortest distance between an atom of the substrate and one of the film.", "contact_potential_eV": "The film's work function less the substrate's, on the bare faces that join.", "standard_errors": "Rough allowances for tied endings, a field in a slab, charge in r²SCAN's bands or a semimetal's gap on the k-mesh. They aren't statistical, and leave out the method's own error."}, "search": ["the learned potential PET-MAD, with D3's dispersion, relaxed 48 placings of 3 pairs of endings, and has a work of separation of 5.55 J/m² for this one", "Ti ends, before relaxing and in one cell of its face, in Ti, Ti at 0.4 Å, Ti at 2.2 Å, Ti at 2.6 Å", "Nb₆C₅ ends, before relaxing and in one cell of its face, in NbC, NbC at 1.0 Å, NbC at 1.6 Å, Nb at 2.0 Å"], "other_endings": ["in the same DFT with Nb₆C₅ ending in NbC, NbC at 0.7 Å, Nb at 1.0 Å, C at 1.4 Å, which ranks 0.01 J/m² behind: contact potential −0.61 eV and work of separation 4.72 J/m², with a bare work function of 3.43 eV for Nb₆C₅ and C–Ti nearest across (its joined cell's furthest atom, of Ti, moved 1.97 Å; less sure, for a rearranged joined cell)", "in the same DFT with Nb₆C₅ ending in NbC, Nb at 0.5 Å, C at 0.8 Å, NbC at 1.3 Å, which ranks 0.22 J/m² behind: contact potential −0.62 eV and work of separation 4.77 J/m², with a bare work function of 3.42 eV for Nb₆C₅ and C–Ti nearest across (its joined cell's furthest atom, of Ti, moved 1.96 Å; less sure, for a rearranged joined cell)", "another pair of endings ties with the first, in this ranking or in the potential's alone, so its values could have come first"], "bonding": "shortest distance across 2.03 Å (C–Ti, the film's atom first); contacts within 1.17 times their covalent radii and 0.7 Å of both atoms' shortest: C–Ti 12.9 per nm² at 2.03–2.20 Å, Nb–Ti 10.3 per nm² at 2.64–3.13 Å", "structure": {"cell_A": [[1.465, 5.286, 0.0], [-13.185, 5.286, 0.0], [0.0, 0.0, 40.32]], "symbols": "Ti Ti Ti Ti Ti Ti Ti Ti Ti Ti Ti Ti Ti Ti Ti Ti Ti Ti Ti Ti Ti Ti Ti Ti Ti Ti Ti Ti Ti Ti Ti Ti Ti Ti Ti Ti Ti Ti Ti Ti Ti Ti Ti Ti Ti Ti Ti Ti Ti Ti Ti Ti Ti Ti Ti Ti Ti Ti Ti Ti Nb C Nb C Nb C Nb C Nb Nb C Nb C Nb C Nb C Nb C Nb Nb C Nb C Nb C Nb C Nb C Nb Nb C Nb C Nb C Nb C Nb C Nb Nb C Nb C Nb C Nb C Nb C Nb Nb C Nb C Nb C Nb C Nb C Nb Nb C Nb C Nb C Nb C Nb C Nb Nb C Nb C Nb C Nb C Nb C Nb Nb C", "substrate_atoms": 60, "positions_from_the_learned_potential_A": [[-11.73, 5.17, 7.26], [-8.8, 8.02, 7.65], [-10.25, 6.29, 9.29], [-10.26, 9.17, 9.72], [-8.79, 7.53, 11.55], [-10.26, 5.09, 11.92], [-10.26, 8.75, 13.78], [-8.94, 6.37, 14.04], [-10.17, 4.74, 15.83], [-11.14, 7.08, 16.67], [-9.51, 6.01, 18.86], [-9.93, 9.03, 17.99], [-8.8, 5.17, 7.26], [-5.87, 8.02, 7.65], [-7.32, 6.29, 9.29], [-8.79, 3.88, 9.72], [-5.86, 7.53, 11.55], [-7.32, 5.09, 11.92], [-7.32, 8.75, 13.78], [-5.89, 6.29, 13.95], [-7.4, 4.98, 15.7], [-8.16, 7.41, 16.58], [-6.28, 6.29, 18.43], [-7.94, 3.9, 17.88], [-5.87, 5.17, 7.26], [-4.41, 2.74, 7.65], [-4.39, 6.29, 9.29], [-5.86, 3.88, 9.72], [-4.4, 2.24, 11.55], [-4.39, 5.09, 11.92], [-5.86, 3.46, 13.78], [-3.24, 6.16, 14.55], [-4.95, 4.52, 16.55], [-5.21, 7.48, 16.21], [-3.3, 6.35, 17.88], [-5.89, 3.23, 19.44], [-0.01, 5.17, 7.26], [-11.73, 8.02, 7.65], [0.0, 1.01, 9.29], [-0.0, 3.88, 9.72], [-11.72, 7.53, 11.55], [-11.72, 10.38, 11.92], [0.0, 3.46, 13.78], [-11.89, 6.28, 14.08], [-11.72, 10.04, 16.08], [-0.35, 2.48, 15.98], [-12.46, 5.91, 19.44], [0.36, 3.67, 18.47], [-2.94, 5.17, 7.26], [-1.48, 2.74, 7.65], [-1.46, 6.29, 9.29], [-2.93, 3.88, 9.72], [-1.47, 2.24, 11.55], [-1.46, 5.09, 11.92], [-2.93, 3.46, 13.78], [-1.78, 0.93, 14.2], [-1.51, 4.85, 16.45], [-3.2, 2.49, 16.14], [-1.36, 1.24, 17.86], [-2.94, 3.37, 18.86], [-6.65, 5.43, 33.06], [-8.26, 6.69, 32.94], [-9.96, 7.99, 32.48], [-5.2, 6.73, 32.45], [-7.0, 8.12, 31.94], [-10.2, 4.22, 31.86], [-5.37, 2.85, 31.49], [-7.02, 4.42, 31.26], [-8.78, 5.71, 30.99], [-5.66, 5.96, 30.28], [-7.32, 7.3, 30.06], [-8.99, 8.75, 29.69], [-4.19, 7.45, 29.51], [-7.34, 3.62, 29.26], [-9.12, 4.94, 28.9], [-10.9, 6.3, 28.55], [-5.99, 5.08, 28.31], [-7.8, 6.39, 28.09], [-9.45, 7.86, 27.74], [-4.52, 6.54, 27.51], [-9.55, 4.16, 26.82], [-11.21, 5.48, 26.59], [-6.27, 4.32, 26.24], [-8.08, 5.62, 26.02], [-9.75, 7.05, 25.79], [-4.94, 5.76, 25.42], [-6.72, 7.1, 25.05], [-8.4, 8.54, 24.84], [-10.22, 9.84, 24.6], [-6.73, 3.38, 24.26], [-8.39, 4.7, 24.03], [-5.37, 4.96, 23.35], [-7.03, 6.29, 23.09], [-8.69, 7.78, 22.81], [-10.48, 9.08, 22.55], [-5.57, 7.87, 22.28], [-8.81, 3.93, 21.95], [-10.55, 5.35, 21.65], [-5.68, 4.07, 21.33], [-7.46, 5.41, 21.15], [-9.14, 6.84, 20.78], [-10.79, 8.23, 20.64], [-7.82, 8.36, 20.02], [-10.86, 4.56, 19.75], [-0.06, 2.79, 33.06], [-1.67, 4.05, 32.94], [-3.37, 5.35, 32.48], [-11.8, 9.37, 32.45], [-0.41, 5.47, 31.94], [-3.61, 1.58, 31.86], [-11.96, 5.49, 31.49], [-0.42, 1.78, 31.26], [-2.19, 3.06, 30.99], [-12.25, 8.6, 30.28], [-0.73, 4.66, 30.06], [-2.4, 6.11, 29.69], [-10.79, 10.09, 29.51], [-0.74, 0.97, 29.26], [-2.53, 2.3, 28.9], [-4.31, 3.65, 28.55], [0.6, 2.44, 28.31], [-1.2, 3.75, 28.09], [-2.86, 5.22, 27.74], [-11.11, 9.19, 27.51], [-2.96, 1.51, 26.82], [-4.62, 2.84, 26.59], [0.33, 1.68, 26.24], [-1.48, 2.98, 26.02], [-3.16, 4.41, 25.79], [-11.53, 8.4, 25.42], [-0.13, 4.46, 25.05], [-1.81, 5.9, 24.84], [-3.62, 7.2, 24.59], [-0.14, 0.74, 24.26], [-1.8, 2.06, 24.03], [-11.97, 7.61, 23.36], [-0.44, 3.65, 23.09], [-2.1, 5.13, 22.8], [-3.89, 6.43, 22.53], [1.02, 5.23, 22.28], [-2.22, 1.29, 21.94], [-3.97, 2.69, 21.62], [-12.27, 6.73, 21.34], [-0.88, 2.76, 21.15], [-2.56, 4.19, 20.77], [-4.2, 5.57, 20.63], [-1.24, 5.72, 20.0], [-4.3, 1.89, 19.7]], "relaxed_positions_A": [[-11.73, 5.17, 7.26], [-8.8, 8.02, 7.65], [-10.25, 6.29, 9.29], [-10.26, 9.17, 9.72], [-8.79, 7.53, 11.55], [-10.26, 5.09, 11.92], [-10.26, 8.75, 13.78], [-8.91, 6.34, 14.04], [-10.15, 4.71, 15.87], [-11.09, 7.06, 16.73], [-9.48, 5.99, 18.9], [-9.94, 8.99, 18.05], [-8.8, 5.17, 7.26], [-5.87, 8.02, 7.65], [-7.32, 6.29, 9.29], [-8.79, 3.88, 9.72], [-5.86, 7.53, 11.55], [-7.32, 5.09, 11.92], [-7.32, 8.75, 13.78], [-5.86, 6.28, 13.99], [-7.41, 4.91, 15.7], [-8.12, 7.37, 16.61], [-6.25, 6.28, 18.5], [-7.9, 3.86, 17.93], [-5.87, 5.17, 7.26], [-4.41, 2.74, 7.65], [-4.39, 6.29, 9.29], [-5.86, 3.88, 9.72], [-4.4, 2.24, 11.55], [-4.39, 5.09, 11.92], [-5.86, 3.46, 13.78], [-3.19, 6.18, 14.55], [-4.93, 4.53, 16.59], [-5.16, 7.46, 16.24], [-3.33, 6.34, 17.95], [-5.87, 3.26, 19.49], [-0.01, 5.17, 7.26], [-11.73, 8.02, 7.65], [0.0, 1.01, 9.29], [-0.0, 3.88, 9.72], [-11.72, 7.53, 11.55], [-11.72, 10.38, 11.92], [0.0, 3.46, 13.78], [-11.84, 6.26, 14.12], [-11.7, 10.06, 16.11], [-0.28, 2.48, 16.03], [-12.43, 5.94, 19.46], [0.35, 3.71, 18.53], [-2.94, 5.17, 7.26], [-1.48, 2.74, 7.65], [-1.46, 6.29, 9.29], [-2.93, 3.88, 9.72], [-1.47, 2.24, 11.55], [-1.46, 5.09, 11.92], [-2.93, 3.46, 13.78], [-1.72, 0.95, 14.19], [-1.52, 4.84, 16.48], [-3.13, 2.44, 16.19], [-1.35, 1.22, 17.92], [-2.93, 3.38, 18.92], [-6.64, 5.45, 33.15], [-8.25, 6.71, 33.03], [-9.95, 8.01, 32.57], [-5.19, 6.75, 32.54], [-6.99, 8.14, 32.03], [-10.19, 4.24, 31.95], [-5.36, 2.87, 31.58], [-7.0, 4.45, 31.35], [-8.77, 5.73, 31.08], [-5.64, 5.98, 30.37], [-7.3, 7.33, 30.15], [-8.97, 8.77, 29.78], [-4.18, 7.47, 29.6], [-7.32, 3.64, 29.35], [-9.11, 4.96, 28.99], [-10.89, 6.32, 28.64], [-5.98, 5.1, 28.4], [-7.78, 6.41, 28.18], [-9.44, 7.88, 27.83], [-4.5, 6.56, 27.6], [-9.54, 4.18, 26.91], [-11.2, 5.5, 26.68], [-6.25, 4.34, 26.33], [-8.06, 5.64, 26.11], [-9.74, 7.07, 25.88], [-4.92, 5.78, 25.51], [-6.72, 7.13, 25.14], [-8.39, 8.57, 24.93], [-10.2, 9.85, 24.69], [-6.72, 3.4, 24.35], [-8.37, 4.73, 24.11], [-5.36, 4.98, 23.43], [-7.02, 6.31, 23.18], [-8.66, 7.8, 22.88], [-10.45, 9.1, 22.64], [-5.54, 7.89, 22.38], [-8.79, 3.95, 22.04], [-10.54, 5.34, 21.7], [-5.66, 4.1, 21.42], [-7.45, 5.41, 21.25], [-9.11, 6.84, 20.86], [-10.75, 8.22, 20.73], [-7.78, 8.37, 20.07], [-10.85, 4.55, 19.82], [-0.05, 2.81, 33.15], [-1.66, 4.07, 33.03], [-3.36, 5.37, 32.57], [-11.78, 9.39, 32.54], [-0.4, 5.49, 32.03], [-3.6, 1.6, 31.95], [-11.95, 5.51, 31.58], [-0.41, 1.8, 31.35], [-2.18, 3.08, 31.08], [-12.24, 8.62, 30.37], [-0.71, 4.68, 30.15], [-2.38, 6.13, 29.78], [-10.77, 10.12, 29.6], [-0.73, 0.99, 29.35], [-2.52, 2.32, 28.99], [-4.29, 3.67, 28.64], [0.61, 2.46, 28.4], [-1.19, 3.77, 28.18], [-2.85, 5.24, 27.83], [-11.09, 9.21, 27.6], [-2.95, 1.53, 26.91], [-4.6, 2.86, 26.68], [0.34, 1.7, 26.33], [-1.47, 3.0, 26.11], [-3.15, 4.43, 25.88], [-11.52, 8.42, 25.51], [-0.13, 4.49, 25.13], [-1.8, 5.92, 24.93], [-3.61, 7.21, 24.69], [-0.13, 0.76, 24.35], [-1.78, 2.09, 24.11], [-11.95, 7.63, 23.43], [-0.43, 3.67, 23.18], [-2.07, 5.15, 22.87], [-3.86, 6.45, 22.63], [1.05, 5.25, 22.36], [-2.2, 1.3, 22.03], [-3.96, 2.69, 21.69], [-12.26, 6.75, 21.41], [-0.86, 2.77, 21.24], [-2.53, 4.2, 20.86], [-4.17, 5.57, 20.73], [-1.21, 5.73, 20.07], [-4.29, 1.89, 19.78]], "largest_force_eV_per_A": 0.044}, "notes_on_the_results": {"warnings": ["The joined cell has rearranged, moving an atom of Ti in Ti by 1.7 Å, and another search could end elsewhere.", "In the joined cell, through much of the slab of Ti, some distances between neighbours have changed by about 0.6 Å beyond any strain, so it may no longer have the structure that is named."]}, "run_times": ["structure search with the learned potential PET-MAD and D3 (148 atoms): 272 s on 16 vCPUs (Intel Xeon).", "r²SCAN+rVV10 relaxation of a slab in our DFT code, 7 runs (60 to 148 atoms): 50 to 1,323 s each on 16 vCPUs (AMD EPYC, Intel Xeon).", "r²SCAN+rVV10 single point of a slab in our DFT code, 7 runs (60 to 148 atoms): 26 to 666 s each on 16 vCPUs (AMD EPYC, Intel Xeon)."]}